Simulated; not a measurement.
{"formula": "OsCd2H6", "space_group": "Fm-3m", "property": "relaxed structure and formation energy", "method": {"name": "r²SCAN", "program": "dft", "known_error": "On compounds other than oxides and halides in our tests, it missed measured formation enthalpies by 0.06 eV per atom and volumes by 1.6% on average. Its competing phases and elements may have used any of our builds. Put on one zero, their energies agreed within 0.13 meV per atom in nine of ten, but about one magnetic run in fifty ended in another state."}, "notes": ["A learned potential took the relaxation's first steps, and DFT finished it. No distortion of lower symmetry was looked for, except any that an order of spins or orbitals brings, so the crystal may be unstable against one.", "The values with spin–orbit coupling rest on a further run, with no atom moved. All the others leave it out.", "The hull is built from a list of measured and predicted phases of these elements, in the same method. Most of those were relaxed by a learned potential and then loosely by DFT, which in a few left the potential's cell as it was.", "In our tests the cohesive energies of 22 transition metals missed by 0.4 eV per atom on average, and a compound carries its elements' errors in proportion.", "The formation energy leaves out zero-point energy, which matters with so much hydrogen.", "The formation energy is relative to hcp Os, hcp Cd and H₂ molecules.", "Our list of phases has no other structure of this formula, so none was compared.", "The gap in r²SCAN is typically 20 to 30% too narrow, by our tests.", "With spin–orbit coupling a gap in r²SCAN is usually too narrow, so it needn't be nearer the real one than the gap without."], "values": {"formation_energy_eV_per_atom": -0.002, "energy_above_hull_meV_per_atom": 0, "cohesive_energy_eV_per_atom": 2.7, "band_gap_eV": 2.95, "gap_is_direct": false, "least_direct_gap_eV": 3.36, "density_g_per_cm3": 8.42, "volume_Å3_per_atom": 9.22, "magnetic_order": "none", "formation_energy_with_spin_orbit_eV_per_atom": 0.003, "band_gap_with_spin_orbit_eV": 2.76, "least_direct_gap_with_spin_orbit_eV": 3.24, "dimensions_of_bonding": 3, "is_polar": false, "nearest_neighbours_Å": {"Os–H": 1.69, "Cd–H": 2.45}, "neighbours": {"Os": "6 H at 1.69 Å and 8 Cd at 3.00 Å [OsH₆ octahedron]", "Cd": "12 H at 2.45 Å and 4 Os at 3.00 Å [CdH₁₂ cuboctahedron]", "H": "1 Os at 1.69 Å and 4 Cd at 2.45 Å"}, "shortest_distances_of_other_pairs_Å": {"Cd–Cd": 3.46}, "lowest_mixture_of_other_formulas": [{"formula": "H2", "share_of_atoms": 0.667}, {"formula": "Cd", "share_of_atoms": 0.222}, {"formula": "Os", "share_of_atoms": 0.111}], "energy_above_that_mixture_meV_per_atom": -2}, "structure": {"cell": {"a": 6.925}, "sites": [["Os", "4a", 0, 0, 0], ["Cd", "8c", 0.25, 0.25, 0.25], ["H", "24e", 0.2441, 0, 0]], "relaxed_in": "r²SCAN", "before_relaxation": {"source": "a calculated one from the Open Quantum Materials Database", "space_group": "Fm-3m", "cell": {"a": 6.906}, "sites": [["Os", "4a", 0, 0, 0], ["Cd", "8c", 0.25, 0.25, 0.25], ["H", "24e", 0.2466, 0, 0]]}}, "notes_on_the_results": {"notes": ["Through its 6 H, Os shares faces with 8 Cd. Through its 12 H, Cd shares faces with 4 Os and 6 Cd, and corners with 12 Cd.", "No moments survive from a start with parallel spins.", "The band gap is indirect, from a point near k = (0.67, 0, 0) to L. The least direct gap lies at a point near k = (0.48, 0.41, 0.41). Here k is in the reciprocal axes of the conventional cell."]}, "run_times": {"relaxation_and_ground_state": ["The learned potential PET-MAD, first guess at the structure, which DFT may not use (9 atoms): 15 s on 4 vCPUs (Intel Xeon).", "r²SCAN single point, 3 runs (9 atoms): from 5 s (4×4×4 k-mesh) to 8 s (5×5×5 k-mesh, spin-polarised) on 4 vCPUs (Intel Xeon), summing to 20 s.", "r²SCAN relaxation (9 atoms, 5×5×5 k-mesh, 6 steps): 17 s on 4 vCPUs (Intel Xeon).", "r²SCAN single point with band energies, 3 runs (9 atoms, 5×5×5 k-mesh): from 6 s (bands at 31 k-points) to 11 s (bands at 47 k-points) on 4 vCPUs (Intel Xeon), summing to 24 s.", "r²SCAN+SOC single point with band energies (9 atoms, 4×4×4 k-mesh, bands at 11 k-points): 9 s on 4 vCPUs (Intel Xeon).", "r²SCAN+SOC single point with band energies (9 atoms, 4×4×4 k-mesh, with a search for the band edges over many further k-points): 6 s on 16 vCPUs (Intel Xeon).", "Together these used 7.3 vCPU-minutes."]}}